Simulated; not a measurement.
{"formula": "NiSi", "space_group": "Pnma", "property": "the elastic constants, and the bulk, shear and Young's moduli, in a hybrid", "method": {"name": "small strains in a hybrid, starting from the crystal as relaxed in PBE0", "program": "dft", "run_in": "PBE0", "as_run": ["The DFT code strained the relaxed crystal in PBE0. Its stresses are corrected for a coarse k-mesh by runs of r²SCAN. r²SCAN has next to no gap there, so that correction is rough. With unscreened exchange a metal's shear constants may be further off."], "in_general": "The crystal is strained slightly along each independent direction, in the hybrid that relaxed it and its own magnetic order. Each cell's atoms are relaxed on a coarse k-mesh, and r²SCAN's change of stress on a fine one corrects for that, except in a magnetic or correlated insulator, or where a strain nearly closes r²SCAN's gap. The moduli are Hill's means at 0 K. The DFT code relaxes the crystal and each strained cell's atoms, and gives the stresses. Our own scripts combine them and fit the constants.", "caveats": ["Those differ slightly, which adds to the error of any difference between the runs, and can by itself fail a check."]}, "caution": "Some of these results are doubtful; see the notes after them.", "structure": {"cell": {"a": 5.094, "b": 3.353, "c": 5.506}, "sites": [["Ni", "4c", 0.008, 0.25, 0.1869], ["Si", "4c", 0.1794, 0.25, 0.5873]], "relaxed_in": "PBE0", "starting_structure": "a measured one from the Crystallography Open Database"}, "values": {"bulk_modulus_in_GPa": 187, "shear_modulus_in_GPa": 95, "Young's_modulus_in_GPa": 244}, "notes_on_the_results": {"notes": ["The DFT code strained the relaxed crystal in PBE0. Its stresses are corrected for a coarse k-mesh by runs of r²SCAN. r²SCAN has next to no gap there, so that correction is rough. With unscreened exchange a metal's shear constants may be further off.", "Elastic constants in GPa (atoms relaxed under strains of about 2%, x along a and y in the plane of a and b): C₁₁ = 306, C₁₂ = 178, C₁₃ = 89.8, C₂₂ = 259, C₂₃ = 172, C₃₃ = 262, C₄₄ = 134, C₅₅ = 149, C₆₆ = 147.", "A polycrystal, by Hill's mean: bulk modulus 187 GPa, shear modulus 95.0 GPa, Young's modulus 244 GPa, Poisson's ratio 0.28. The crystal is so anisotropic that the mean is only a rough guide, since Reuss's and Voigt's bounds put the shear modulus between 78.2 and 112 GPa.", "With 250 k-points on the coarse mesh in place of 128, the bulk and shear moduli are 188 and 103 GPa, and single strains' stiffnesses move by up to 42%.", "Held at the hybrid's lattice and not its own, and with its atoms relaxed, r²SCAN gives a bulk modulus of 190 GPa and a shear modulus of 94.2 GPa."], "on_the_method": {"caveats": ["With 250 k-points on the coarse mesh in place of 128, the bulk and shear moduli are 188 and 103 GPa, and single strains' stiffnesses move by up to 42%."]}}, "run_times": {"this_calculation": ["r²SCAN relaxation in a fixed cell for the elastic constants, 7 runs (8 atoms, 3,120 k-points): from 87 s (4 steps) to 2.9 min (5 steps) on 16 vCPUs, summing to 14 min.", "PBE0 relaxation in a fixed cell for the elastic constants, 6 runs (8 atoms, 128 k-points): from 2.0 min (4 steps) to 3.2 min (5 steps) on 16 vCPUs, summing to 16 min.", "r²SCAN single point for the elastic constants, 12 runs (8 atoms): from 4 s (128 k-points) to 5 s (250 k-points) on 4 vCPUs (AMD EPYC), summing to 54 s.", "r²SCAN single point for the elastic constants, 6 runs (8 atoms, 3,120 k-points): 18 to 48 s each on 16 vCPUs, summing to 2.7 min.", "PBE0 single point for the elastic constants, 6 runs (8 atoms, 250 k-points): 55 s to 2.0 min each on 16 vCPUs, summing to 7.6 min.", "Together these used 11 vCPU-hours."]}}